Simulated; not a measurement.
{"material": "P6₃/mmc Zn(0001) on P6₃/mmc Zr(0001)", "family": "joints between two conductors", "design": {"substrate": "Zr", "film": "Zn", "fit": 1}, "method": "One abrupt interface between two stoichiometric slabs in vacuum, at 0 K, with the film strained to the substrate. Indices are on the axes of each space group's standard setting. Each crystal was relaxed beforehand in r²SCAN+rVV10 in VASP. The learned potential PET-MAD ranked its faces and endings, and with D3 chose the arrangement, and but for magnetic metals and some other magnets set the film's thinning and inner displacements and each slab's far face, which DFT holds as they are. r²SCAN+rVV10 in our DFT code (PAW, 480 eV, dipole correction) relaxed up to 6 Å on each side of the interface, and the same atoms of each slab alone, for up to three pairs of endings. The values are those of the pair with the highest work of separation less the cost of its two cuts, which is the potential's less what the bare slabs gain in DFT.", "check_against_measurements": {"summary": "The works were compared with published values for 30 pairs. The 6 pairs of solid elements, whose values rest on estimated surface energies, were 0.27 J/m² off (root mean square), but the 24 of a metal on a carbide, nitride or boride, mostly measured as liquid drops and then raised by 28% (the median by which the solid metals' calculated surface energies exceed their liquids' measured surface tensions), were 1.3 J/m² too high on average, and their differences hardly beat predicting none (1.15 against 1.26 J/m²). The work functions of 41 faces, nearly all of elements, were 0.31 eV off, and 0.11 eV too low on average. Works between other compounds, and the distance, are unchecked. About a fifth of the library was added after this comparison: most of its magnets, ordered alloys and semimetals, every crystal of over 24 atoms, and those with Pr, Nd or a noble gas.", "properties": {"work of separation": {"bar": "missed, with an error in a change of 1.18 J/m², against a bar of 0.45 and 1.44 for predicting no change", "least_change_taken_as_resolved": "1.45 J/m²"}, "contact potential": {"bar": "missed, with an error in a change of 0.41 eV, against a bar of 0.30 and 0.82 for predicting no change", "least_change_taken_as_resolved": "0.45 eV"}}}, "warnings": ["Nothing tests how far the two crystals would react in time, or whether this interface could be grown. Other faces, endings or oxygen contents can give very different values."], "substrate": {"formula": "Zr", "space_group": "P6_3/mmc", "lattice_lengths_A": [3.236, 3.236, 5.14], "face": "(0001)", "cells_in_the_ending": 1, "outer_planes_before_relaxing": "Zr, Zr at 2.6 Å", "bare_work_function_eV": 4.39}, "film": {"formula": "Zn", "space_group": "P6_3/mmc", "lattice_lengths_A": [2.628, 2.628, 4.727], "face": "(0001)", "cells_in_the_ending": 1, "outer_planes_before_relaxing": "Zn, Zn at 2.4 Å", "note": "The lattice lengths are the unstrained crystal's, and the bare levels the strained film's.", "bare_work_function_eV": 4.34}, "fit": "13 cells of Zn(0001) on 9 of Zr(0001), with [2-750] along [11-20], in 81.6 Å² and 110 atoms; the film is strained by +2.5% and +2.5% in the plane and −5.5% along its normal", "values": {"work_of_separation_J_per_m2": 2.96, "shortest_distance_across_A": 2.67, "contact_potential_eV": -0.05}, "standard_errors": {}, "definitions": {"work_of_separation_J_per_m2": "The energy to part the interface into two relaxed slabs, with the film still strained.", "shortest_distance_across_A": "The shortest distance between an atom of the substrate and one of the film.", "contact_potential_eV": "The film's work function less the substrate's, on the bare faces that join."}, "search": ["the learned potential PET-MAD, with D3's dispersion, relaxed 32 placings, and has a work of separation of 3.26 J/m² for this one", "Zr ends, before relaxing and in one cell of its face, in Zr, Zr at 2.6 Å", "Zn ends, before relaxing and in one cell of its face, in Zn, Zn at 2.4 Å"], "other_endings": [], "bonding": "shortest distance across 2.67 Å (Zn–Zr, the film's atom first); contacts within 1.17 times their covalent radii and 0.7 Å of both atoms' shortest: Zn–Zr 45.3 per nm² at 2.67–3.36 Å", "structure": {"cell_A": [[9.709, 0.0, 0.0], [-4.854, 8.408, 0.0], [0.0, 0.0, 34.56]], "symbols": "Zr Zr Zr Zr Zr Zr Zr Zr Zr Zr Zr Zr Zr Zr Zr Zr Zr Zr Zr Zr Zr Zr Zr Zr Zr Zr Zr Zr Zr Zr Zr Zr Zr Zr Zr Zr Zr Zr Zr Zr Zr Zr Zr Zr Zr Zn Zn Zn Zn Zn Zn Zn Zn Zn Zn Zn Zn Zn Zn Zn Zn Zn Zn Zn Zn Zn Zn Zn Zn Zn Zn Zn Zn Zn Zn Zn Zn Zn Zn Zn Zn Zn Zn Zn Zn Zn Zn Zn Zn Zn Zn Zn Zn Zn Zn Zn Zn Zn Zn Zn Zn Zn Zn Zn Zn Zn Zn Zn Zn Zn", "substrate_atoms": 45, "positions_from_the_learned_potential_A": [[1.61, 0.93, 6.55], [0.0, 1.87, 8.97], [1.62, 0.93, 11.58], [0.0, 1.9, 14.22], [1.63, 0.85, 16.67], [-0.01, 3.74, 6.55], [-1.62, 4.67, 8.97], [-0.0, 3.74, 11.58], [-1.59, 4.66, 14.22], [-0.0, 3.74, 16.96], [-1.63, 6.54, 6.55], [-3.24, 7.47, 8.97], [-1.62, 6.54, 11.58], [-3.23, 7.45, 14.13], [-1.6, 6.6, 16.68], [4.84, 0.93, 6.55], [3.24, 1.87, 8.97], [4.85, 0.93, 11.58], [3.23, 1.85, 14.12], [4.85, 0.93, 16.59], [3.22, 3.74, 6.55], [1.62, 4.67, 8.97], [3.24, 3.74, 11.58], [1.6, 4.65, 14.22], [3.28, 3.68, 16.68], [1.61, 6.54, 6.55], [0.0, 7.47, 8.97], [1.62, 6.54, 11.58], [0.01, 7.47, 14.13], [1.67, 6.6, 16.67], [8.08, 0.93, 6.55], [6.47, 1.87, 8.97], [8.09, 0.93, 11.58], [6.47, 1.88, 14.13], [8.03, 0.92, 16.68], [6.46, 3.74, 6.55], [4.86, 4.67, 8.97], [6.47, 3.74, 11.58], [4.84, 4.66, 14.13], [6.4, 3.76, 16.67], [4.84, 6.54, 6.55], [3.24, 7.47, 8.97], [4.85, 6.54, 11.58], [3.24, 7.49, 14.13], [4.84, 6.53, 16.61], [4.47, 2.45, 28.01], [4.85, 0.94, 25.71], [4.48, 2.44, 23.5], [4.85, 0.94, 21.23], [4.73, 2.46, 18.98], [2.61, 4.39, 28.01], [2.98, 2.88, 25.71], [2.61, 4.38, 23.5], [3.07, 2.96, 21.28], [2.32, 4.89, 19.05], [1.86, 1.8, 28.01], [2.24, 0.29, 25.71], [1.86, 1.8, 23.5], [2.23, 0.35, 21.19], [2.1, 2.33, 19.0], [0.74, 6.33, 28.01], [1.12, 4.82, 25.71], [0.74, 6.32, 23.5], [1.15, 4.9, 21.45], [0.17, 6.25, 19.0], [-0.01, 3.74, 28.01], [0.37, 2.23, 25.71], [-0.0, 3.74, 23.5], [0.42, 2.16, 21.45], [0.0, 3.73, 19.63], [8.96, 1.15, 28.01], [4.48, 8.05, 25.71], [8.96, 1.15, 23.5], [4.53, 8.03, 21.29], [-0.15, 1.15, 19.07], [-1.13, 8.27, 28.01], [-0.75, 6.76, 25.71], [-1.12, 8.27, 23.5], [-0.86, 6.8, 21.28], [3.59, 0.06, 18.97], [-1.87, 5.68, 28.01], [-1.5, 4.17, 25.71], [-1.87, 5.68, 23.5], [-1.58, 4.15, 21.45], [-2.16, 5.16, 19.06], [7.09, 3.09, 28.01], [7.46, 1.58, 25.71], [7.09, 3.09, 23.5], [7.49, 1.47, 21.28], [7.44, 2.62, 19.0], [6.34, 0.51, 28.01], [1.86, 7.4, 25.71], [6.34, 0.5, 23.5], [1.82, 7.37, 21.21], [6.24, 0.28, 18.98], [-3.74, 7.62, 28.01], [-3.37, 6.11, 25.71], [-3.74, 7.62, 23.5], [-3.4, 6.08, 21.29], [-3.55, 7.41, 19.0], [5.22, 5.03, 28.01], [5.6, 3.52, 25.71], [5.22, 5.03, 23.5], [5.65, 3.5, 21.2], [4.97, 4.97, 19.01], [3.35, 6.97, 28.01], [3.73, 5.46, 25.71], [3.36, 6.97, 23.5], [3.72, 5.51, 21.29], [3.44, 7.23, 19.01]], "relaxed_positions_A": [[1.61, 0.93, 6.55], [0.0, 1.87, 8.97], [1.62, 0.93, 11.58], [0.01, 1.9, 14.23], [1.65, 0.83, 16.65], [-0.01, 3.74, 6.55], [-1.62, 4.67, 8.97], [0.0, 3.74, 11.58], [-1.57, 4.64, 14.22], [0.02, 3.73, 16.95], [-1.63, 6.54, 6.55], [-3.24, 7.47, 8.97], [-1.62, 6.54, 11.58], [-3.22, 7.43, 14.13], [-1.58, 6.58, 16.67], [4.84, 0.93, 6.55], [3.24, 1.87, 8.97], [4.85, 0.93, 11.58], [3.22, 1.85, 14.12], [4.85, 0.93, 16.59], [3.22, 3.74, 6.55], [1.62, 4.67, 8.97], [3.24, 3.74, 11.58], [1.58, 4.67, 14.22], [3.28, 3.67, 16.65], [1.61, 6.54, 6.55], [0.0, 7.47, 8.97], [1.62, 6.54, 11.58], [0.01, 7.48, 14.12], [1.67, 6.61, 16.65], [8.08, 0.93, 6.55], [6.47, 1.87, 8.97], [8.09, 0.93, 11.58], [6.46, 1.88, 14.12], [8.01, 0.94, 16.67], [6.46, 3.74, 6.55], [4.86, 4.67, 8.97], [6.47, 3.74, 11.58], [4.82, 4.67, 14.11], [6.39, 3.76, 16.64], [4.84, 6.54, 6.55], [3.24, 7.47, 8.97], [4.85, 6.54, 11.58], [3.25, 7.51, 14.12], [4.83, 6.54, 16.6], [4.49, 2.45, 28.04], [4.86, 0.94, 25.74], [4.49, 2.45, 23.52], [4.87, 0.94, 21.24], [4.69, 2.46, 18.99], [2.62, 4.39, 28.04], [3.0, 2.88, 25.74], [2.62, 4.39, 23.52], [3.06, 2.98, 21.26], [2.33, 4.86, 19.04], [1.87, 1.8, 28.04], [2.25, 0.29, 25.74], [1.88, 1.8, 23.52], [2.23, 0.35, 21.22], [2.1, 2.3, 18.99], [0.75, 6.33, 28.04], [1.13, 4.82, 25.74], [0.76, 6.33, 23.52], [1.15, 4.92, 21.45], [0.19, 6.25, 19.0], [0.01, 3.74, 28.04], [0.38, 2.23, 25.74], [0.01, 3.74, 23.52], [0.45, 2.18, 21.47], [-0.0, 3.72, 19.62], [8.97, 1.16, 28.04], [4.49, 8.05, 25.74], [8.97, 1.16, 23.52], [4.54, 8.03, 21.31], [-0.18, 1.16, 19.07], [-1.11, 8.27, 28.04], [-0.74, 6.76, 25.74], [-1.11, 8.27, 23.52], [-0.84, 6.78, 21.28], [3.6, 0.03, 19.0], [-1.86, 5.69, 28.04], [-1.48, 4.17, 25.74], [-1.86, 5.68, 23.52], [-1.56, 4.16, 21.46], [-2.14, 5.17, 19.08], [7.1, 3.1, 28.04], [7.48, 1.59, 25.74], [7.1, 3.1, 23.52], [7.54, 1.49, 21.27], [7.39, 2.63, 18.99], [6.36, 0.51, 28.04], [1.88, 7.41, 25.74], [6.36, 0.51, 23.52], [1.86, 7.39, 21.24], [6.24, 0.28, 19.0], [-3.73, 7.63, 28.04], [-3.35, 6.11, 25.74], [-3.72, 7.62, 23.52], [-3.39, 6.09, 21.31], [-3.56, 7.43, 19.02], [5.24, 5.04, 28.04], [5.61, 3.53, 25.74], [5.24, 5.04, 23.52], [5.67, 3.51, 21.21], [4.99, 4.96, 19.0], [3.37, 6.98, 28.04], [3.74, 5.47, 25.74], [3.37, 6.98, 23.52], [3.75, 5.52, 21.31], [3.43, 7.22, 19.0]], "largest_force_eV_per_A": 0.029}, "run_times": ["structure search with the learned potential PET-MAD and D3 (110 atoms): 107 s on 16 vCPUs (Intel Xeon).", "r²SCAN+rVV10 relaxation of a slab in our DFT code, 3 runs (45 to 110 atoms): 36 to 138 s each on 16 vCPUs (Intel Xeon).", "r²SCAN+rVV10 single point of a slab in our DFT code, 3 runs (45 to 110 atoms): 46 to 319 s each on 16 vCPUs (Intel Xeon)."]}